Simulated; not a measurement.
{"formula": "AgBiGeTe3", "space_group": "P2_1/m", "property": "band gap", "method": {"name": "HSE06, without phonons or spin–orbit coupling, but for the values that name the coupling", "program": "dft", "known_error": "In our tests on 80 compounds of Cu or Ag, HSE06 missed the measured gap by 0.35 eV on average, and was usually too narrow."}, "notes": ["HSE06's band edges were sought on its k-mesh, at points where the ground state's bands lie at or near their edges, and where its own levels pointed to a narrower gap. So a place that symmetry doesn't fix is usually taken from those bands, and is only rough.", "The change that spin–orbit coupling makes to the gap is from HSE06 made self-consistent with it.", "Coordinates of k are in the reciprocal axes of the conventional cell.", "The remaining notes are on the crystal's structure and ground state.", "r²SCAN+rVV10 puts Cu's and Ag's filled d levels too high, so such a compound's gap is typically 0.6 to 1.1 eV too narrow, and can close."], "caution": "Some of these results are doubtful; see the notes after them.", "structure": {"cell": {"a": 8.712, "b": 4.192, "c": 9.696, "beta": 103.05}, "sites": [["Ag", "2e", 0.0725, 0.25, 0.087], ["Bi", "2e", 0.2142, 0.25, 0.7591], ["Ge", "2e", 0.6834, 0.25, 0.6228], ["Te", "2e", 0.1022, 0.25, 0.3791], ["Te", "2e", 0.5657, 0.25, 0.3314], ["Te", "2e", 0.7305, 0.25, 0.9908]], "relaxed_in": "r²SCAN+rVV10", "starting_structure": "a calculated one from the Alexandria database"}, "values": {"band_gap_eV": 0.17, "gap_type": "indirect", "valence_top_at": "near k = (0.21, 0.05, −0.22)", "conduction_bottom_at": "near k = (0.14, 0.4, 0.29)", "least_direct_gap_eV": 0.57, "least_direct_gap_at": "near k = (0.04, 0.36, 0.34)", "band_gap_with_spin_orbit_eV": 0.0}, "ground_state": {"method": "r²SCAN+rVV10", "program": "dft", "energy_above_hull_meV_per_atom": 91, "band_gap_eV": 0.0, "band_gap_with_spin_orbit_eV": 0.0, "magnetic_order": "none"}, "notes_on_the_results": {"notes": ["With the coupling, any gap is under 0.05 eV.", "The remaining notes are on the crystal's structure and ground state.", "Another structure of this formula, one from the Materials Project in space group Imm2, lies 28 meV per atom below the crystal.", "Spin–orbit coupling takes the ground state's density of states at the Fermi level from 0.05 to 0.26 per eV per atom."]}, "run_times": {"this_property": ["HSE06 single point with band energies, 13 runs (12 atoms): from 21 s (12 k-points, bands at 10 k-points) to 54 s (48 k-points, bands at 15 k-points) on 16 vCPUs, summing to 7.8 min.", "HSE06 single point, 3 runs (12 atoms): from 14 s (12 k-points) to 25 s (48 k-points) on 16 vCPUs (AMD EPYC), summing to 58 s.", "HSE06+SOC single point with band energies (12 atoms, 30 k-points, bands at 4 k-points): 5.3 min on 16 vCPUs (AMD EPYC).", "Together these used 3.8 vCPU-hours."]}}